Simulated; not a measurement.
{"subject": "Diffusion of one Ti adatom on bare cubic TaN(100), distorted", "series": ["Adatoms on bare cubic TaN(100), distorted, in which the adatom changes", "Ti adatoms on bare faces of compounds and semiconductors, in which the substrate changes"], "substrate": "The cell has Ta₄₈N₄₈ and one adatom, in 12.41 × 12.41 Å at 90°, and is 20.4 Å high. The slab was cut from the bulk crystal, with 3 atomic layers. The lowest is held at the bulk's places. The best arrangements from annealing with the learned potential PET-MAD-S were at most 0.01 eV lower in DFT. Its lattice constants are r²SCAN+rVV10's. Real cubic TaN has vacancies. This perfect, thin slab distorts, which in r²SCAN+rVV10 lifts one top N in four and lowers the energy by about 0.17 eV for each top Ta. That pattern is this cell's, not a measured one, and another functional or an adsorbate can change it. The clean slab was relaxed in each semilocal method, also from one random shake, which found nothing lower by over 0.02 eV.", "method": {"rev-vdW-DF2": "Plane-wave PAW in the DFT code, with a cutoff of 510 eV (the middle of a smooth one), 3 × 3 k-points centred on Γ, Gaussian smearing of 0.15 eV extrapolated to zero, and a dipole correction. Sites and saddles were run without spin, unless a test of each found a lower magnetic state. Each site and saddle is converged to 0.03 eV/Å on DFT's own forces, and each saddle's DFT curvature along its path is negative or nearly zero, unless a doubt says otherwise. Forces had an SCF tolerance of 1e-6 eV an atom, which is looser than the default. Each energy had the default, and the program's search for lower electronic states. In a magnetic slab that search keeps the order of the slab's moments.", "r²SCAN+rVV10": "Converged in the same way in the same cell, with a cutoff of 510 eV. rev-vdW-DF2's points didn't give its barriers, so it had a search of its own, from those paths.", "RPBE": "Converged in the same way in the same cell, with a cutoff of 510 eV. rev-vdW-DF2's points didn't give its barriers, so it had a search of its own, from those paths.", "search": "The learned potential PET-MAD-S v1.6.0 and then PET-OMat-S v1.0.0, corrected to this case's 275 rev-vdW-DF2 points, proposed the structures. From 21 unlike places it found 25 sites and traced 60 paths between sites. Exchange with the surface's atoms isn't covered. Every energy here is DFT's, but which sites a saddle joins, and the stability of each point in other directions, rest on that corrected potential.", "left_out": "The energies have no zero-point or thermal part, and no spin–orbit coupling. The cell is neutral, and the surface has no defects but those named."}, "known_errors": ["Against 87 measured barriers on flat faces, mostly of metals, r²SCAN+rVV10's median error is 26% (0.08 eV), more often too high than too low, which misses our mark of 20%. Between cases that share an adatom or a substrate and differ by over 0.1 eV, it has the right order in 169 of 186 pairs, with a mean error of 47% of the mean difference. The measurements have errors too, and those of different laboratories sometimes differ severalfold. Only 9 of them aren't on metals (Ge(001), Si(001), TiO2(110), graphene), and there the median error is 31% (0.09 eV), or 26% in PBEsol.", "Against 26 measured adsorption energies of metal atoms, nearly all on metals, r²SCAN+rVV10's median error is 26% (0.53 eV; always guessing the measured median gives 15%), and it binds too strongly in 21. That misses our mark of 10%.", "A harder search from other starts, begun on another potential, was made for 19 random cases of this sort (4 slower ones, on the less symmetric faces above all, had not ended, and may do worse). It changed 1 of 18 barriers by over 0.03 eV (+0.12 eV), and 3 more had a value in only one of the searches. Rearranged structures are only met by chance, and it met one over 0.1 eV below the usual search's lowest in 4 of those cases. In one its lowest site was 0.1 eV (3%) lower.", "Thicker or wider slabs of this sort weren't tried with an adatom."], "meanings": "An adsorption energy is from the clean slab and the free atom, and is negative where the atom binds. A barrier for hopping is the highest saddle on the lowest route that was found from the adatom's lowest site to a copy of it, less that site's energy. A structure counts as rearranged, and not as a site, if an atom of the slab has left its place, or if the adatom lies over 2 Å below where it would touch the slab from above (by covalent radii).", "doubts": ["Some of these results are doubtful; see the notes after them."], "energies_eV": {"barrier for hopping, in the easiest direction": {"rev-vdW-DF2": 0.214}, "barrier for hopping, in any other direction": {"rev-vdW-DF2": 0.557}, "adsorption energy": {"rev-vdW-DF2": -4.076}, "adsorption energy in the rearranged structure": {"rev-vdW-DF2": -4.485}}, "not_found": ["r²SCAN+rVV10 has no barrier for hopping in the easiest direction, as its search ended with no route whose site and highest saddle it had both matched to converged ones.", "RPBE has no barrier for hopping in the easiest direction, as its search ended with no route whose site and highest saddle it had both matched to converged ones.", "The adsorption energy isn't given in r²SCAN+rVV10 and RPBE, as atoms of this thin slab's middle layer have come off the held one."], "routes_in_rev-vdW-DF2": {"barrier for hopping, in the easiest direction": "On the corrected potential the route has 14 moves, of 0.3, 0.3, 1.1, 0.4, 0.2, 0.4, 1.1, 0.3, 0.3, 0.3, 1.7, 0.2, 1.7 and 0.3 Å, and advances by (0.0, 6.2) Å. A move of under 0.3 Å is the surface's own rearrangement, such as a dimer's flip.", "barrier for hopping, in any other direction": "On the corrected potential the route has 17 moves, of 0.2, 0.4, 0.6, 0.9, 0.3, 1.6, 1.5, 0.3, 0.4, 1.1, 0.3, 0.3, 3.4, 1.5, 0.3, 1.7 and 0.3 Å, and advances by (12.4, 0.0) Å. A move of under 0.3 Å is the surface's own rearrangement, such as a dimer's flip."}, "sites_and_saddles_in_rev-vdW-DF2": {"lowest site": {"nearest_neighbours_A": "1 N at 1.98, 1 N at 1.99, 2 Ta at 2.59", "height_over_the_clean_slab's_outermost_atom_A": 1.66, "most_displaced_atom_of_the_slab": "N, by 0.60 Å", "adatom's_Bader_charge_e": 0.92, "adatom's_Hirshfeld_moment_muB": 0.0, "change_in_the_work_function_eV": -0.34, "atoms_around_the_adatom_A": "Ti 0.00 0.00 0.00; N -0.05 1.58 -1.20; N 0.03 -1.58 -1.21; Ta 1.56 0.00 -2.07; Ta -1.57 -0.01 -2.07; Ta 1.42 -3.00 -2.12; Ta -1.43 3.00 -2.11; Ta -1.42 -3.03 -2.12; Ta 1.41 3.03 -2.13; N 3.11 1.55 -1.96; N -3.11 1.54 -1.99; N -3.14 -1.56 -1.99; N 3.12 -1.55 -2.03"}, "saddle of the hop in the easiest direction": {"energy_over_the_lowest_site_eV": 0.214, "nearest_neighbours_A": "1 N at 1.82, 1 Ta at 2.70, 1 Ta at 2.78, 1 Ta at 2.88", "height_over_the_clean_slab's_outermost_atom_A": 1.77, "most_displaced_atom_of_the_slab": "N, by 1.25 Å, with its neighbours 1 Ti at 1.82, 1 Ta at 2.00, 1 Ta at 2.26 Å", "adatom's_Bader_charge_e": 0.77, "adatom's_Hirshfeld_moment_muB": 0.0, "change_in_the_work_function_eV": -0.23, "adatom's_rough_share_of_the_motion_along_the_path": 0.8, "atoms_around_the_adatom_A": "Ti 0.00 0.00 0.00; N 1.06 1.18 -0.90; Ta -1.17 -1.03 -2.20; Ta 1.79 -0.67 -2.03; Ta -0.78 1.90 -2.01; N 0.49 -2.52 -2.06; N -2.64 0.63 -2.11; Ta 2.11 2.24 -2.24"}, "saddle of the hop in another direction": {"energy_over_the_lowest_site_eV": 0.557, "nearest_neighbours_A": "1 N at 1.97, 1 N at 2.38, 2 Ta at 2.60", "height_over_the_clean_slab's_outermost_atom_A": 1.37, "most_displaced_atom_of_the_slab": "Ta, by 0.14 Å", "adatom's_Bader_charge_e": 0.79, "adatom's_Hirshfeld_moment_muB": 0.0, "change_in_the_work_function_eV": -0.2, "adatom's_rough_share_of_the_motion_along_the_path": 0.73, "atoms_around_the_adatom_A": "Ti 0.00 0.00 0.00; N 1.04 0.00 -1.67; N -1.92 0.00 -1.41; Ta -0.59 -1.76 -1.83; Ta -0.59 1.76 -1.83; Ta 2.73 -1.51 -1.83; Ta 2.73 1.51 -1.83; N 1.05 -3.17 -1.76; N 1.06 3.17 -1.76; Ta 1.18 0.00 -3.92; N -2.14 3.16 -1.48; N -2.14 -3.16 -1.48"}, "other site 1": {"energy_over_the_lowest_site_eV": 0.05, "nearest_neighbours_A": "1 N at 1.95, 1 N at 2.06, 1 Ta at 2.55, 1 Ta at 2.61", "height_over_the_clean_slab's_outermost_atom_A": 1.57, "most_displaced_atom_of_the_slab": "N, by 0.98 Å, with its neighbours 1 Ti at 1.95, 1 Ta at 2.00, 1 Ta at 2.32, 1 Ta at 2.34 Å", "adatom's_Bader_charge_e": 0.95, "adatom's_Hirshfeld_moment_muB": 0.0, "change_in_the_work_function_eV": -0.24, "atoms_around_the_adatom_A": "Ti 0.00 0.00 0.00; N 0.61 -1.66 -0.81; N 0.02 1.70 -1.16; Ta 1.64 0.07 -1.96; Ta -1.56 0.29 -2.08; Ta -1.17 -2.67 -1.94; N -3.02 -1.37 -1.93; Ta 1.67 -2.89 -1.99; N -3.07 1.80 -1.84; Ta -1.35 3.21 -2.02; Ta 1.50 3.18 -2.02; N 3.18 1.69 -1.87; N 3.30 -1.38 -1.93"}, "other site 2": {"energy_over_the_lowest_site_eV": 0.066, "nearest_neighbours_A": "1 N at 1.98, 1 N at 1.99, 2 Ta at 2.59", "height_over_the_clean_slab's_outermost_atom_A": 1.68, "most_displaced_atom_of_the_slab": "N, by 0.81 Å", "adatom's_Bader_charge_e": 0.93, "adatom's_Hirshfeld_moment_muB": 0.0, "change_in_the_work_function_eV": -0.34, "atoms_around_the_adatom_A": "Ti 0.00 0.00 0.00; N -1.59 0.00 -1.18; N 1.58 0.00 -1.21; Ta -0.01 1.57 -2.06; Ta -0.01 -1.57 -2.06; Ta 2.99 1.42 -2.13; Ta 2.99 -1.42 -2.13; Ta -3.00 1.42 -2.13; Ta -3.00 -1.42 -2.13; N -1.56 3.11 -1.93; N -1.56 -3.11 -1.93; N 1.54 3.14 -2.04; N 1.54 -3.14 -2.04"}, "other site 3": {"energy_over_the_lowest_site_eV": 0.066, "nearest_neighbours_A": "1 N at 1.98, 1 N at 1.99, 2 Ta at 2.59", "height_over_the_clean_slab's_outermost_atom_A": 1.68, "most_displaced_atom_of_the_slab": "N, by 0.80 Å", "adatom's_Bader_charge_e": 0.93, "adatom's_Hirshfeld_moment_muB": 0.0, "change_in_the_work_function_eV": -0.34, "atoms_around_the_adatom_A": "Ti 0.00 0.00 0.00; N 1.59 0.00 -1.19; N -1.57 0.00 -1.22; Ta 0.01 1.57 -2.06; Ta 0.01 -1.57 -2.06; Ta -2.99 -1.42 -2.13; Ta -2.99 1.42 -2.13; Ta 3.00 -1.42 -2.13; Ta 3.00 1.42 -2.13; N 1.56 -3.11 -1.92; N 1.56 3.11 -1.92; N -1.54 -3.14 -2.03; N -1.54 3.14 -2.03"}, "rearranged structure": {"energy_over_the_lowest_site_eV": -0.41, "nearest_neighbours_A": "1 N at 1.83, 2 Ta at 2.69, 1 N at 3.04, 2 Ta at 3.08", "height_over_the_clean_slab's_outermost_atom_A": 1.44, "most_displaced_atom_of_the_slab": "N, by 1.61 Å, with its neighbours 1 Ti at 1.83, 2 Ta at 2.04 Å", "adatom's_Bader_charge_e": 0.89, "adatom's_Hirshfeld_moment_muB": 0.0, "change_in_the_work_function_eV": -0.12, "atoms_around_the_adatom_A": "Ti 0.00 0.00 0.00; N 1.80 0.00 -0.34; Ta -0.94 -1.64 -1.91; Ta -0.94 1.64 -1.91; N -2.50 0.00 -1.73; Ta 2.08 1.46 -1.74; Ta 2.08 -1.46 -1.74; N 0.68 3.14 -1.65; N 0.68 -3.14 -1.65; Ta 0.76 0.00 -3.82"}}, "in_the_other_searches": {"r²SCAN+rVV10": {"lowest site": {"nearest_neighbours_A": "1 N at 2.03, 1 N at 2.04, 2 Ta at 2.61, 1 Ta at 2.97, 1 Ta at 2.98", "size_of_the_adatom's_moment_muB": 0.02}}, "RPBE": {"lowest site": {"nearest_neighbours_A": "1 N at 2.02, 1 N at 2.06, 1 Ta at 2.61, 1 Ta at 2.63, 1 Ta at 3.03, 1 Ta at 3.04", "size_of_the_adatom's_moment_muB": 0.0}}}, "clean_surface": {"work_function_eV": {"rev-vdW-DF2": 3.69, "r²SCAN+rVV10": 3.33, "RPBE": 3.24}, "top_layer's_d_band_centre_from_the_Fermi_level_eV": {"rev-vdW-DF2": {"Ta": 0.46}}, "largest_Hirshfeld_moment_of_an_atom_muB": {"rev-vdW-DF2": 0.0, "r²SCAN+rVV10": 0.34, "RPBE": 0.0}}, "free_atom": {"moment_muB": {"rev-vdW-DF2": 3.5, "r²SCAN+rVV10": 4.0, "RPBE": 3.7}, "note": "Each is that method's lowest state, while the real atom has 2 unpaired electrons (by ASE's table)."}, "notes_on_the_results": {"doubts": ["A structure from another search, in which atoms of this thin slab's middle layer have come off the held one, lies 0.59 eV lower in rev-vdW-DF2 and 0.12 eV lower in r²SCAN+rVV10. It isn't counted as a site.", "The search in rev-vdW-DF2 ended with a site or path that DFT hadn't converged and that might change a barrier.", "The search in r²SCAN+rVV10 and RPBE stopped at its limit of paths or time, with rival routes untraced, so a barrier may be too high, and the direction that is called the easiest is only the easiest that was found.", "rev-vdW-DF2 converged on a lower minimum than the one given, which the search's last paths don't include, so it may have missed a lower site.", "The search met a structure in which the atom has gone beneath the surface, or displaced or reacted with its atoms, and which is 0.41 eV lower in rev-vdW-DF2 and 0.70 eV lower in RPBE. So any barriers are those of a metastable adatom, and the barrier to that structure, which wasn't calculated, may be lower.", "In rev-vdW-DF2 a path between sites that is lower than the hop leads down into a rearranged structure, on the corrected potential. It wasn't counted as a hop, so the atom may well sink or react before it hops, and no rates are given.", "The clean slab is magnetic in r²SCAN+rVV10 (up to 0.34 μB on an atom), but not in rev-vdW-DF2 and RPBE. That magnetism may be an error of the functional, which its values then carry."]}, "run_times": ["r²SCAN+rVV10 relaxation of a clean slab (96 atoms): 7,028 s on 16 vCPUs (AMD EPYC).", "rev-vdW-DF2 relaxation of a clean slab, 2 runs (96 atoms): 578 to 790 s each on 16 vCPUs (AMD EPYC).", "search for sites and paths on the learned potential PET-MAD-S v1.6.0 (97 atoms): 2,204 s on 8 vCPUs (AMD EPYC).", "rev-vdW-DF2 single points that steer the search in the DFT code, 24 runs (97 atoms): 149 to 933 s each on 16 vCPUs (AMD EPYC, AMD EPYC 9755, Intel Xeon, Intel Xeon 6975P-C).", "search for sites and paths on the learned potential PET-OMat-S v1.0.0, corrected to the DFT points so far, 24 runs (97 atoms): 762 to 4,418 s each on 16 vCPUs (AMD EPYC, Intel Xeon).", "rev-vdW-DF2 points that settle a minimum, and its search for lower states, in the DFT code, 20 runs (97 atoms): 873 to 3,358 s each on 16 vCPUs (AMD EPYC, Intel Xeon, Intel Xeon 6975P-C).", "rev-vdW-DF2 points that settle a saddle, and its search for lower states, in the DFT code, 18 runs (97 atoms): 1,061 to 4,321 s each on 16 vCPUs (AMD EPYC, AMD EPYC 9755, Intel Xeon, Intel Xeon 6975P-C, Intel Xeon Platinum 8375C).", "rev-vdW-DF2 single point of a clean slab, with the search for lower states, in the DFT code (96 atoms): 542 s on 16 vCPUs (AMD EPYC).", "rev-vdW-DF2 states of a free atom in the DFT code (1 atoms): 124 s on 8 vCPUs (AMD EPYC).", "rev-vdW-DF2 single points for the adatom's vibrations in the DFT code, 3 runs (97 atoms): 404 to 492 s each on 16 vCPUs (AMD EPYC).", "r²SCAN+rVV10 single point of a clean slab, with the search for lower states, in the DFT code (96 atoms): 89 s on one H100.", "r²SCAN+rVV10 states of a free atom in the DFT code (1 atoms): 75 s on 8 vCPUs (AMD EPYC).", "r²SCAN+rVV10 points that settle a minimum, and its search for lower states, in the DFT code, 3 runs (97 atoms): 3,361 to 3,662 s each on 32 vCPUs (AMD EPYC).", "r²SCAN+rVV10 points that settle a saddle, and its search for lower states, in the DFT code, 8 runs (97 atoms): 2,557 to 10,124 s each on 32 vCPUs (AMD EPYC, AMD EPYC 9755, Intel Xeon).", "r²SCAN+rVV10 single points that steer the search in the DFT code, 21 runs (97 atoms): 1,705 to 4,508 s each on 32 vCPUs (AMD EPYC 9755, Intel Xeon 6975P-C).", "r²SCAN+rVV10 single points that steer the search in the DFT code (97 atoms): 4,328 s on 16 vCPUs (AMD EPYC 9755).", "r²SCAN+rVV10 points that settle a minimum, and its search for lower states, in the DFT code, 2 runs (97 atoms): 12,879 to 13,244 s each on 16 vCPUs (AMD EPYC 9755).", "r²SCAN+rVV10 points that settle a saddle, and its search for lower states, in the DFT code (97 atoms): 1,078 s on one H100.", "RPBE relaxation of a clean slab, 2 runs (96 atoms): 728 to 980 s each on 16 vCPUs (AMD EPYC).", "RPBE single point of a clean slab, with the search for lower states, in the DFT code (96 atoms): 894 s on 16 vCPUs (AMD EPYC).", "RPBE states of a free atom in the DFT code (1 atoms): 61 s on 8 vCPUs (AMD EPYC).", "RPBE points that settle a minimum, and its search for lower states, in the DFT code, 13 runs (97 atoms): 1,654 to 9,505 s each on 16 vCPUs (AMD EPYC, AMD EPYC 9755, Intel Xeon, Intel Xeon 6975P-C).", "RPBE points that settle a saddle, and its search for lower states, in the DFT code, 24 runs (97 atoms): 458 to 11,575 s each on 16 vCPUs (AMD EPYC, AMD EPYC 9755, Intel Xeon, Intel Xeon 6975P-C, Intel Xeon Platinum 8259CL).", "RPBE points that settle a saddle, and its search for lower states, in the DFT code, 3 runs (97 atoms): 1,115 to 1,974 s each on 32 vCPUs (AMD EPYC, AMD EPYC 9755, Intel Xeon).", "RPBE single points that steer the search in the DFT code, 43 runs (97 atoms): 189 to 1,158 s each on 16 vCPUs (AMD EPYC 9755, Intel Xeon 6975P-C, Intel Xeon Platinum 8175M, Intel Xeon Platinum 8259CL, Intel Xeon Platinum 8375C, Intel Xeon Platinum 8488C).", "rev-vdW-DF2 points that settle a minimum, and its search for lower states, in the DFT code, 2 runs (97 atoms): 63 to 77 s each on one H100.", "r²SCAN+rVV10 points that settle a minimum, and its search for lower states, in the DFT code (97 atoms): 266 s on one H100.", "RPBE points that settle a minimum, and its search for lower states, in the DFT code (97 atoms): 84 s on one H100."]}